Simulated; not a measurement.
{"formula": "ZnNiGe2O6", "space_group": "P2_1/c", "property": "magnetic ground state among collinear orders", "method": {"name": "r²SCAN+U (U = 2.4 eV on Ni)", "program": "dft", "known_error": "On oxides and halides with a U in our tests, it told rightly whether a magnet has a net moment or is an antiferromagnet in 158 of 184, missed measured ordered moments by 0.3 μB on average, and gave an order to 10 of 11 that really have none. Its competing phases and elements may have used any of our builds. Put on one zero, their energies agreed within 0.13 meV per atom in nine of ten, but about one magnetic run in fifty ended in another state."}, "notes": ["The moments are spins alone, and a site's is that within a sphere whose radius is about 0.4 of its atom's shortest bond.", "A label such as O2 counts that element's sites, in the structure's order.", "In our tests on oxides of divalent Mn or Ni, the gap in r²SCAN with a U was mostly too narrow, by up to 1.8 eV."], "caution": "Some of these results are doubtful; see the notes after them.", "structure": {"cell": {"a": 9.62, "b": 9.019, "c": 5.367, "beta": 102.84}, "sites": [["Zn", "4e", 0.2437, -0.0026, 0.4546], ["Ni", "4e", 0.247, 0.1583, 0.9626], ["Ge", "4e", 0.0579, 0.6618, 0.3262], ["Ge", "4e", 0.4552, 0.6568, 0.7464], ["O", "4e", 0.1128, 0.6817, 0.6656], ["O", "4e", 0.129, 0.1653, 0.243], ["O", "4e", 0.1394, 0.5083, 0.2323], ["O", "4e", 0.3594, 0.1645, 0.6825], ["O", "4e", 0.3749, 0.015, 0.2045], ["O", "4e", 0.3818, 0.7138, 1.0074]], "relaxed_in": "r²SCAN+U (U = 2.4 eV on Ni)", "starting_structure": "a calculated one from the Materials Project"}, "values": {"magnetic_order": "antiferromagnetic", "kind_of_order_is_decided_in_this_method": true, "net_moment_μB_per_formula_unit": 0.0, "site_moments_μB": {"Ni": [1.72, -1.72], "O2": [0.06, -0.06], "O4": [0.06, -0.06]}, "list_of_orders": [{"order": "the ground state's order (spins opposed in none of the Ni–Ni pairs at 3.15 Å, all at 5.58 Å and all at 5.63 Å)", "energy_meV_per_magnetic_atom": -1.8}, {"order": "spins opposed in none of the Ni–Ni pairs at 3.15 Å, all at 5.58 Å and none at 5.63 Å", "energy_meV_per_magnetic_atom": -1.1}, {"order": "spins opposed in half of the Ni–Ni pairs at 3.15 Å, all at 5.58 Å and all at 5.63 Å", "energy_meV_per_magnetic_atom": -0.9}, {"order": "spins opposed in none of the Ni–Ni pairs at 3.15 Å, none at 5.58 Å and all at 5.63 Å", "energy_meV_per_magnetic_atom": -0.8}, {"order": "spins opposed in all of the Ni–Ni pairs at 3.15 Å, none at 5.58 Å and all at 5.63 Å", "energy_meV_per_magnetic_atom": -0.2}, {"order": "parallel spins", "energy_meV_per_magnetic_atom": 0}]}, "ground_state": {"method": "r²SCAN+U", "program": "dft", "energy_above_hull_meV_per_atom": 53}, "notes_on_the_results": {"notes": ["By their coarse meshes of k-points, the list's energies can be several meV off.", "Another structure of this formula, one from the Materials Project in space group C2/c, lies 6 meV per atom below the crystal.", "Spins are parallel out to 5.37 Å, and opposed in all of the Ni–Ni pairs at 5.58 Å and in all at 5.63 Å. The spins form alternating (100) layers, 4.7 Å apart.", "This is the lowest state found from 14 collinear starts. The list's distances and energies, per Ni, are from rougher runs with fewer k-points, on the structure relaxed from parallel spins. With the full k-points, and relaxed only where that promised a gain, this state lies 1.8 meV per Ni below parallel spins. Relaxing this order promised next to no gain, so its structure is the one to which the parallel start relaxed. The list leaves out further states, from −0.5 up."]}}